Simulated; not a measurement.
{"formula": "Sr8RhAu2In", "space_group": "P2/m", "property": "electric field gradients and quadrupole couplings", "method": {"name": "r²SCAN", "program": "dft", "known_error": "These runs use's own PAW data, which differ from the ground state's."}, "notes": ["The gradients are for atoms at rest. Vzz is the tensor's principal value of largest size. A coupling is the size of eQVzz/h, for the isotope's tabulated quadrupole moment Q (Stone, IAEA, INDC(NDS)-0833, 2021). A site's number counts its element's sites in the structure's order.", "Spin–orbit coupling is left out, which can move the gradients at and beside Au and In. In our tests it moved some heavy elements' by next to nothing, and Bi's in Bi₂Se₃ by over half."], "caution": "Some of these results are doubtful; see the notes after them.", "values": {"sites": {"Sr1": {"Vzz_1e21_V_per_m2": -5.72, "asymmetry": 0.47, "isotope": "87Sr", "quadrupole_coupling_size_MHz": 42.2, "highest_NQR_line_MHz": 6.9}, "Sr2": {"Vzz_1e21_V_per_m2": 6.52, "asymmetry": 0.67, "isotope": "87Sr", "quadrupole_coupling_size_MHz": 48.1, "highest_NQR_line_MHz": 7.71}, "Sr3": {"Vzz_1e21_V_per_m2": 5.27, "asymmetry": 0.35, "isotope": "87Sr", "quadrupole_coupling_size_MHz": 38.9, "highest_NQR_line_MHz": 6.42}, "Rh": {"Vzz_1e21_V_per_m2": -1.66, "asymmetry": 0.02}, "Au": {"Vzz_1e21_V_per_m2": 6.01, "asymmetry": 0.17, "Vzz_axis": "towards a neighbouring Sr", "isotope": "197Au", "quadrupole_coupling_size_MHz": 79.5, "highest_NQR_line_MHz": 39.9}, "In": {"Vzz_1e21_V_per_m2": 9.02, "asymmetry": 0.24, "isotope": "115In", "quadrupole_coupling_size_MHz": 168, "highest_NQR_line_MHz": 28.0}}}, "structure": {"cell": {"a": 7.269, "b": 9.459, "c": 7.395, "beta": 91.54}, "sites": [["Sr", "2m", 0.2576, 0, 0.6861], ["Sr", "2n", 0.2795, 0.5, 0.658], ["Sr", "4o", 0.2239, 0.2219, 0.1701], ["Rh", "1a", 0, 0, 0], ["Au", "2l", 0.5, 0.2424, 0.5], ["In", "1b", 0, 0.5, 0]], "relaxed_in": "r²SCAN", "starting_structure": "a calculated one from the Alexandria database"}, "ground_state": {"method": "r²SCAN", "program": "dft", "energy_above_hull_meV_per_atom": 84, "magnetic_order": "none"}, "notes_on_the_results": {"notes": ["At Au, a coarser mesh of k-points changes the gradient by 7%.", "By Löwdin's projections in the DFT code, Au's d orbitals hold 9.71 electrons, and dxy + dx²−y² − (dxz + dyz)/2 − dz² is +0.01, with z along the axis of Vzz. These counts move charge from anions to cations, so they compare only between sites with like neighbours, and to about 0.03 electron. A positive imbalance makes Vzz more positive, but uneven p orbitals, which aren't counted, often outweigh it.", "The gradient at Au is less sure than the known error says. Those of linear gold(I) were 11 to 38% too small, and those of square-planar gold(III) up to 1.9 mm/s off, most of all where the measured one is near zero.", "At Sr1, Sr2, Sr3, Rh and In, a coarser mesh of k-points may change the gradient by up to a quarter, or by 0.04 × 10²¹ V/m² where it is small."]}, "run_times": {"this_property": ["r²SCAN single point with electric field gradients (12 atoms, 392 k-points): 2.3 min on 4 vCPUs (Intel Xeon).", "r²SCAN single point with electric field gradients on a coarser k-mesh as a check (12 atoms, 200 k-points): 1.7 min on 4 vCPUs (Intel Xeon).", "r²SCAN single point (12 atoms, 200 k-points): 28 s on 16 vCPUs (AMD EPYC).", "Together these used 23 vCPU-minutes."]}}